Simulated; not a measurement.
{"formula": "HfSnMoO6", "space_group": "P4_2nm", "property": "magnetic ordering temperature, exchange couplings and magnons", "method": {"name": "r²SCAN fit to collinear orders' energies, with a classical Monte Carlo", "program": "The DFT code and UppASD 6.0.2", "known_error": "On insulators in our tests, it came within a quarter of the measured ordering temperature for 8 of 17, and was mostly too high."}, "notes": ["The couplings are from the energies of collinear orders, with the relaxed crystal held. 12 runs were made, in cells of up to 36 atoms. The k-meshes have 50 to 100 points.", "The magnons are from linear spin-wave theory without anisotropy.", "The Curie–Weiss temperature is much rougher than an ordering temperature, and can have the wrong sign where couplings compete.", "A coupling's neighbours are the number of such pairs that an atom of its first site has, on average.", "With the same couplings, quantum spins S would have mean-field and Curie–Weiss temperatures (S + 1)/S times as large as these classical ones.", "The values leave out spin–orbit coupling.", "The remaining notes are on the crystal's structure and ground state.", "r²SCAN can choose the wrong magnetic order, or give one to a crystal that really has none."], "caution": "The crystal's structure or ground state is in some doubt; see the notes after the results.", "values": {"neel_temperature_K": 58, "mean_field_temperature_K": 79, "curie_weiss_temperature_K": -107, "model_keeps_the_order": true, "magnon_bandwidth_meV": 22, "fastest_magnon_speed_km_per_s": 11, "mean_spins_with_what_they_induce_μB": {"Mo": 2.0}, "chief_couplings": [{"pair": "Mo–Mo", "distance_Å": 4.76, "neighbours": 4, "spins": "opposed", "J_meV": -3.36}, {"pair": "Mo–Mo", "distance_Å": 5.86, "neighbours": 4, "spins": "opposed", "J_meV": -2.66}, {"pair": "Mo–Mo", "distance_Å": 5.86, "neighbours": 4, "spins": "parallel", "J_meV": -0.39}, {"pair": "Mo–Mo", "distance_Å": 6.74, "neighbours": 2, "spins": "parallel", "J_meV": -1.01}]}, "structure": {"cell": {"a": 4.765, "c": 9.585}, "sites": [["Hf", "2a", 0, 0, 0], ["Sn", "2a", 0, 0, 0.3367], ["Mo", "2a", 0, 0, 0.6702], ["O", "4c", 0.1929, 0.1929, 0.5058], ["O", "4c", 0.1963, 0.1963, 0.8353], ["O", "4c", 0.2019, 0.2019, 0.1706]], "relaxed_in": "r²SCAN", "starting_structure": "a calculated one from the Alexandria database"}, "ground_state": {"method": "r²SCAN", "program": "dft", "energy_above_hull_meV_per_atom": 97, "magnetic_order": "antiferromagnetic"}, "notes_on_the_results": {"notes": ["They are fitted to E = −Σ J e·e over pairs of unit vectors, so a positive J favours parallel spins. There are 4 couplings, out to 6.7 Å, which take in those of longer bonds. The fit has no separate term for one bond within that reach, at 6.74 Å, so its coupling is either missing or taken in by others. The fit misses the energies by 0.23 meV per spin, where those energies span 24 meV per spin.", "All of one atom's couplings add up to: Mo +20.5 meV. In such a sum each counts as positive where it favours this order. In the model, parallel spins lie 24 meV per spin above this order, with the structure held.", "In the model this order is stable against every small turn, so no spiral, canting or other order lies lower.", "The remaining notes are on the crystal's structure and ground state.", "Without a U, the gap in r²SCAN of a compound with moments on an open d shell can be several times too narrow."]}, "run_times": {"this_property": ["r²SCAN single point, 10 runs (36 atoms, spin-polarised): from 22 s (75 k-points) to 70 s (54 k-points) on 16 vCPUs (AMD EPYC), summing to 6.3 min.", "r²SCAN single point, 2 runs (18 atoms, 100 k-points, spin-polarised): 37 to 47 s each on 4 vCPUs (AMD EPYC).", "UppASD, classical Heisenberg Monte Carlo temperature scan with the model's ground state and spin waves (4 spins and 28 couplings per cell, supercells of some thousands of spins): 22 s on 16 vCPUs (AMD EPYC).", "Together these used 1.9 vCPU-hours."]}}